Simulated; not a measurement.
{"formula": "LaYRhGa", "space_group": "Amm2", "property": "orbital make-up of the electronic states", "method": {"name": "r²SCAN, with Löwdin's projections of the states", "program": "our DFT code", "known_error": "In our tests on 61 crystals, our DFT code and VASP agreed within 0.05 eV on a centre and 1 point on a share nine times in ten, but another choice of orbitals often changes a share by 10 to 60% of itself, and typically moves a centre by 0.1 eV, or by 0.3 for an early metal's d and 0.7 for a metal's p."}, "notes": ["Our DFT code projects the states on free atoms' orbitals, made orthogonal by Löwdin's method, and our own script averages over energy, so counts and shares are approximate.", "A shell's centre is the mean energy of the middle 80% of its filled states, over all its element's atoms, and its marks are the means around their 10% and 90% points. Its count includes its share of the bonds, so a formally empty shell has one too.", "Energies are from the Fermi level, and states are counted down to −12 eV, or −17 for La 5d, Y 4d, Ga 4s and Ga 4p. A shell may have gaps between its marks, so its centre is a mean and needn't be a level. Weight in a distant band can pull a mark far out, and the centre too.", "Densities of states are of both spins, and are converged to about 5%, except beside narrow peaks and in dips. Those at the Fermi level are averaged over about 0.1 eV, so beside a steep edge they take in its tail.", "The rest of the states lies in shells that aren't named, such as most elements' outer s, or in no orbital, as between the atoms. Most metals' empty p shells aren't projected on, so their neighbours' counts and shares take in part of that weight.", "The d shells of La and Y are wide enough to take in part of the neighbours' states, so their weight in the filled states and at the Fermi level can be too high.", "The f shell of La is empty in the free atom, so its count is mixed in from other states, and its weight in the filled states and at the Fermi level depends much on the projection."], "values": {"filled_shells": {"La 5d": {"electrons_per_atom": 2.2, "centre_eV": -2.02, "lower_mark_eV": -4.6, "upper_mark_eV": -0.3}, "La 4f": {"electrons_per_atom": 0.2, "centre_eV": -1.79, "lower_mark_eV": -3.2, "upper_mark_eV": -0.3}, "Y 4d": {"electrons_per_atom": 1.8, "centre_eV": -1.88, "lower_mark_eV": -5.1, "upper_mark_eV": -0.3}, "Rh 4d": {"electrons_per_atom": 8.3, "centre_eV": -2.56, "lower_mark_eV": -3.2, "upper_mark_eV": -1.5}, "Ga 4s": {"electrons_per_atom": 1.2, "centre_eV": -6.43, "lower_mark_eV": -7.0, "upper_mark_eV": -3.8}, "Ga 4p": {"electrons_per_atom": 2.4, "centre_eV": -1.79, "lower_mark_eV": -4.2, "upper_mark_eV": -0.3}}, "states_at_the_fermi_level_per_eV_per_atom": 0.77, "mean_states_per_eV_per_atom_in_ranges_from_the_fermi_level": {"−1.5 to 0 eV": 0.69, "−0.3 to 0 eV": 0.64, "0 to 0.3 eV": 0.8, "0 to 1.5 eV": 0.88}, "shares_at_the_fermi_level_percent": {"La 5d": 28, "Y 4d": 24, "Ga 4p": 20, "Rh 4d": 11, "La 4f": 3, "the rest": 14}, "states_at_the_fermi_level_per_eV_per_atom_of_its_element": {"La 5d": 0.84, "La 4f": 0.1, "Y 4d": 0.73, "Rh 4d": 0.32, "Ga 4s": 0.015, "Ga 4p": 0.63}}, "structure": {"cell": {"a": 4.394, "b": 4.394, "c": 10.049}, "sites": [["La", "2a", 0, 0, 0], ["Y", "2b", 0.5, 0, 0.2942], ["Rh", "2a", 0, 0, 0.7457], ["Ga", "2b", 0.5, 0, 0.598]], "relaxed_in": "r²SCAN", "starting_structure": "a calculated one from the Alexandria database"}, "ground_state": {"method": "r²SCAN", "program": "our DFT code", "energy_above_hull_meV_per_atom": 51, "magnetic_order": "none"}, "notes_on_the_results": {"notes": ["Within 1.5 eV of the Fermi level the density of states, per eV and atom and averaged over about 0.1 eV, is highest (1.27) at +1.35 eV. Within 1.5 eV of the Fermi level it is lowest (0.38) at −0.80 eV."]}, "run_times": {"this_property": ["Our DFT code, r²SCAN single point with density of states (4 atoms, 648 k-points, 3,840-point k-mesh for the density of states): 22 s on 16 vCPUs (AMD EPYC)."]}}